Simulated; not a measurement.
{"formula": "Pd5SnBi", "space_group": "P4/mmm", "property": "plasma frequency and Fermi velocity", "method": {"name": "r²SCAN", "program": "The DFT code and BoltzTraP2 26.3.1", "known_error": "In our tests on 28 metals, its plasma frequencies missed the measured ones by 13% in the median and were mostly too high, most of all in the magnets Fe and FeSn, at 1.7 and 2.6 times the measured."}, "notes": ["BoltzTraP2 interpolated the bands from 400 irreducible k-points. The sums over the Fermi surface are at 300 K, without spin–orbit coupling. The plasma frequency is Drude's, unscreened. All electrons are taken to have one mean free path λ, which isn't calculated. Correlations that make electrons heavier are left out."], "structure": {"cell": {"a": 4.024, "c": 7.786}, "sites": [["Pd", "1a", 0, 0, 0], ["Pd", "4i", 0, 0.5, 0.2531], ["Sn", "1c", 0.5, 0.5, 0], ["Bi", "1b", 0, 0, 0.5]], "relaxed_in": "r²SCAN", "starting_structure": "a calculated one from the Open Quantum Materials Database"}, "values": {"plasma_frequency_eV": 4.4, "rms_fermi_velocity_1e5_m_per_s": 6.85, "resistivity_times_mean_free_path_1e-16_ohm_m2": 18.0, "lowest_plasma_frequency_eV": 4.04, "highest_plasma_frequency_eV": 5.06, "resistivity_times_mean_free_path_along_best_axis_1e-16_ohm_m2": 14.4, "resistivity_times_mean_free_path_along_worst_axis_1e-16_ohm_m2": 20.6}, "ground_state": {"method": "r²SCAN", "program": "dft", "energy_above_hull_meV_per_atom": 34, "magnetic_order": "none"}, "notes_on_the_results": {"notes": ["The plasma frequency is 4.04 eV in the ab plane and 5.06 along c, with a root mean square of 4.40. On their own k-mesh, these sums have 0.28 states per eV and atom at the Fermi level.", "The resistivity times λ is 20.6 × 10⁻¹⁶ Ω m² in the ab plane and 14.4 along c, with a harmonic mean of 18.0."]}, "run_times": {"this_property": ["r²SCAN single point with band energies, 2 runs (7 atoms, 384 k-points): 18 s (bands at 72 k-points) and 19 s (bands at 160 k-points) on 4 vCPUs (AMD EPYC).", "r²SCAN single point with band energies, 3 runs (7 atoms, 384 k-points): from 10 s (bands at 400 k-points) to 13 s (bands at 320 k-points) on 16 vCPUs (AMD EPYC), summing to 36 s.", "BoltzTraP2, band interpolation and Boltzmann transport, 3 runs (7 atoms, 5 bands): from 7 s (400 irreducible k-points) to 8 s (160 irreducible k-points) on 4 vCPUs (AMD EPYC), summing to 23 s.", "Together these used 14 vCPU-minutes."]}}